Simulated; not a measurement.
{"series": "Capture at the levels of B_Al–v_N in wurtzite AlN", "what_changes": "the charge", "about": "These values are gathered from the members' own records, and the series may have further members that aren't given here. A pair of members is compared in the methods that have both. The methods disagree on it if two put it in opposite orders, each by more than any stated margin, and it's otherwise too close to tell if one is within that margin. Signs are counted likewise. A percentage is null where the mean size is within the margin. Agreement between methods doesn't show that they're right.", "quantities": [{"quantity": "the level above the valence band, in eV", "methods_and_checks": ["DFT, in supercells of 120 to 224 sites, with the screened hybrid HSE06, r²SCAN with 1/ε∞ of exact exchange (DD-r²SCAN), the middle-range hybrid HISS and plain r²SCAN. Each has its own band edges and its own curves, along the line between the two charges' minima. A small v is a vacancy. HSE06's levels passed their lab check, missing 55 measured ones, mostly in Si, Ge and GaN, by 0.13 eV on average (10% of the gap), while HISS's and r²SCAN's failed it. HSE06's differences within a host missed by 0.14 eV, nearly their own mean size, its only three in oxides were about 0.4 eV too shallow, and no gate oxide or silicon nitride was checked."], "members": [{"member": "(+3/+2)", "HSE06": 1.35, "DD-r²SCAN": 1.8, "HISS": 1.85, "r²SCAN": 0.69}, {"member": "(+2/+1)", "HSE06": 1.43, "DD-r²SCAN": 2.03, "HISS": 1.99, "r²SCAN": 0.91}, {"member": "(+1/0)", "HSE06": 4.64, "DD-r²SCAN": 5.12, "HISS": 5.22, "r²SCAN": 3.97}, {"member": "(0/-1)", "note": "Its own record has further notes.", "HSE06": 4.73, "DD-r²SCAN": 5.28, "HISS": 5.24, "r²SCAN": 4.19}], "agreement": {"margin": 0.03, "all methods": {"on_each_member's_sign": {"agree": 4, "disagree": 0}, "on_each_pair's_order": {"agree": 5, "disagree": 0}}, "DD-r²SCAN against HSE06": {"on_each_member's_sign": {"agree": 4, "disagree": 0}, "on_each_pair's_order": {"agree": 6, "disagree": 0}, "mean_difference": 0.52, "mean_absolute_difference_as_percent_of_the_mean_size": 17.1, "mean_absolute_difference_in_changes_between_members_as_percent_of_their_mean_size": 3.9}, "HISS against HSE06": {"on_each_member's_sign": {"agree": 4, "disagree": 0}, "on_each_pair's_order": {"agree": 5, "disagree": 0}, "mean_difference": 0.537, "mean_absolute_difference_as_percent_of_the_mean_size": 17.7, "mean_absolute_difference_in_changes_between_members_as_percent_of_their_mean_size": 2.2}, "r²SCAN against HSE06": {"on_each_member's_sign": {"agree": 4, "disagree": 0}, "on_each_pair's_order": {"agree": 6, "disagree": 0}, "mean_difference": -0.597, "mean_absolute_difference_as_percent_of_the_mean_size": 19.7, "mean_absolute_difference_in_changes_between_members_as_percent_of_their_mean_size": 4.3}}}, {"quantity": "the mean of the two charges' relaxation energies, in eV", "methods_and_checks": ["DFT, in supercells of 120 to 224 sites, with the screened hybrid HSE06, r²SCAN with 1/ε∞ of exact exchange (DD-r²SCAN), the middle-range hybrid HISS and plain r²SCAN. Each has its own band edges and its own curves, along the line between the two charges' minima. A small v is a vacancy. These missed their lab check: 20 in HSE06, mostly in GaN, were too large by 0.17 eV on average (53% of their mean), as an offset and not a factor, though changes within a host were good to 28%."], "members": [{"member": "(+3/+2)", "HSE06": 1.32, "DD-r²SCAN": 1.36, "HISS": 1.4, "r²SCAN": 1.26}, {"member": "(+2/+1)", "HSE06": 1.16, "DD-r²SCAN": 1.2, "HISS": 1.26, "r²SCAN": 1.09}, {"member": "(+1/0)", "HSE06": 0.86, "DD-r²SCAN": 0.98, "HISS": 0.98, "r²SCAN": 0.88}, {"member": "(0/-1)", "note": "Its own record has further notes.", "HSE06": 1.56, "DD-r²SCAN": 1.65, "HISS": 1.71, "r²SCAN": 1.53}], "agreement": {"margin": 0.03, "all methods": {"on_each_member's_sign": {"agree": 4, "disagree": 0}, "on_each_pair's_order": {"agree": 6, "disagree": 0}}, "DD-r²SCAN against HSE06": {"on_each_member's_sign": {"agree": 4, "disagree": 0}, "on_each_pair's_order": {"agree": 6, "disagree": 0}, "mean_difference": 0.0725, "mean_absolute_difference_as_percent_of_the_mean_size": 5.9, "mean_absolute_difference_in_changes_between_members_as_percent_of_their_mean_size": 12.8}, "HISS against HSE06": {"on_each_member's_sign": {"agree": 4, "disagree": 0}, "on_each_pair's_order": {"agree": 6, "disagree": 0}, "mean_difference": 0.112, "mean_absolute_difference_as_percent_of_the_mean_size": 9.2, "mean_absolute_difference_in_changes_between_members_as_percent_of_their_mean_size": 10.2}, "r²SCAN against HSE06": {"on_each_member's_sign": {"agree": 4, "disagree": 0}, "on_each_pair's_order": {"agree": 6, "disagree": 0}, "mean_difference": -0.035, "mean_absolute_difference_as_percent_of_the_mean_size": 3.7, "mean_absolute_difference_in_changes_between_members_as_percent_of_their_mean_size": 13.3}}}, {"quantity": "the classical barrier to capturing an electron, in eV, where the level is in the gap and the curves give one under 2.5", "methods_and_checks": ["DFT, in supercells of 120 to 224 sites, with the screened hybrid HSE06, r²SCAN with 1/ε∞ of exact exchange (DD-r²SCAN), the middle-range hybrid HISS and plain r²SCAN. Each has its own band edges and its own curves, along the line between the two charges' minima. A small v is a vacancy. These missed their lab check: half of 16 in HSE06 were 0.12 to 2.3 eV where the measured activation energy is under 0.09, so a high one doesn't show that the real capture is slow."], "members": [{"member": "(+3/+2)", "note": "HSE06's is over 2.5."}, {"member": "(+2/+1)"}, {"member": "(+1/0)", "HSE06": 0.03, "r²SCAN": 0.02}, {"member": "(0/-1)", "note": "Its own record has further notes.", "DD-r²SCAN": 0.02, "HISS": 0.03}]}, {"quantity": "the classical barrier to capturing a hole, in eV, where the level is in the gap and the curves give one under 2.5", "methods_and_checks": ["DFT, in supercells of 120 to 224 sites, with the screened hybrid HSE06, r²SCAN with 1/ε∞ of exact exchange (DD-r²SCAN), the middle-range hybrid HISS and plain r²SCAN. Each has its own band edges and its own curves, along the line between the two charges' minima. A small v is a vacancy. These missed their lab check: half of 16 in HSE06 were 0.12 to 2.3 eV where the measured activation energy is under 0.09, so a high one doesn't show that the real capture is slow."], "members": [{"member": "(+3/+2)", "HSE06": 0.0, "DD-r²SCAN": 0.04, "HISS": 0.04, "r²SCAN": 0.07}, {"member": "(+2/+1)", "HSE06": 0.03, "r²SCAN": 0.0}, {"member": "(+1/0)", "note": "HSE06's is over 2.5."}, {"member": "(0/-1)", "note": "Its own record has further notes. HSE06's is over 2.5."}]}]}